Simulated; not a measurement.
{"formula": "Mg6NiO8", "space_group": "Fm-3m", "property": "effective masses", "method": {"name": "r²SCAN+U without spin–orbit coupling or phonons, as the bare bands' conductivity masses, averaged over each edge's carriers at 300 K", "program": "The DFT code and BoltzTraP2 26.3.1", "known_error": "We have no test on bands as narrow as its holes', whose masses depend strongly on the functional and the U, and whose real carriers often hop as small polarons."}, "notes": ["The distance to the next band is the least at one k-point, among the states within 0.1 eV of the edge.", "The remaining notes are on the crystal's structure and ground state.", "In a compound of low-spin Fe, Co or Ni without moments, the gap in r²SCAN+U can be too wide as well as too narrow."], "values": {"electron_mass_mₑ": 1.1, "electron_density_of_states_mass_mₑ": 2.2, "effective_density_of_conduction_states_at_300_K_per_cm3": 8.1e+19, "conduction_bottom_at": "X", "distance_to_the_next_conduction_band_eV": 0.74, "hole_mass_mₑ": 3.8, "hole_density_of_states_mass_mₑ": 12, "effective_density_of_valence_states_at_300_K_per_cm3": 1.1e+21, "valence_top_at": "Γ", "distance_to_the_next_valence_band_eV": 0.0}, "structure": {"cell": {"a": 8.328}, "sites": [["Mg", "24d", 0, 0.25, 0.25], ["Ni", "4a", 0, 0, 0], ["O", "8c", 0.25, 0.25, 0.25], ["O", "24e", 0.2275, 0, 0]], "relaxed_in": "r²SCAN+U (U = 2.4 eV on Ni)", "starting_structure": "a calculated one from the Alexandria database"}, "ground_state": {"method": "r²SCAN+U", "program": "dft", "energy_above_hull_meV_per_atom": 0, "magnetic_order": "none"}, "notes_on_the_results": {"notes": ["Three bands meet at the valence top."]}, "run_times": {"this_property": ["r²SCAN+U single point with band energies, 3 runs (15 atoms, 7×7×7 k-mesh): from 5 s (bands at 20 k-points) to 11 s (bands at 12 k-points) on 4 vCPUs (AMD EPYC), summing to 25 s.", "r²SCAN+U single point with band energies, 4 runs (15 atoms, 7×7×7 k-mesh): from 6 s (bands at 124 k-points) to 12 s (bands at 320 k-points) on 16 vCPUs (AMD EPYC), summing to 35 s.", "BoltzTraP2, band interpolation and Boltzmann transport (15 atoms, 7 bands, 258 irreducible k-points): 13 s on 4 vCPUs (AMD EPYC).", "Together these used 12 vCPU-minutes."]}}